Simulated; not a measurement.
{"material": "Y3NiAl3Ge2", "space_group": "P-62m (189)", "method": "Plane-wave PAW DFT in our DFT code, on a perfect, fully ordered crystal, which may really be disordered, or stable only at another pressure or temperature. The main method, r²SCAN, relaxed it at 0 K within its space group, and searched its primitive cell for a lower electronic or magnetic state. Its Fermi surface is in r²SCAN, PBEsol, LAK (the meta-GGA of Lebeda, Aschebrock and Kümmel), HSE06 and r²SCAN with spin–orbit coupling, all from that structure and any moments, with no further search. Spin–orbit coupling is left out unless it's named. The interpolated bands were cut into sheets at a row of energies, for a thermal mean at 295 K, and Chambers's formula was summed over the electrons' semiclassical orbits on them, without magnetic breakdown. Except in any section on phonons, the scattering isn't calculated. Every state is assumed to have either the same mean free path λ or the same relaxation time, whose size then cancels from the weak-field Hall coefficient.", "definitions": "The Hall tensor R is that of E = (R B) × J, and is negative for electrons. Its mean is a third of its trace. The Hall density is 1/|eR|, from that mean, and counts the carriers only for a single round pocket. ρλ is the resistivity times an equal path, and its mean is that of the mean conductivity. The Hall mobility is the size of the mean R over the mean resistivity, so in an anisotropic metal it mixes directions. It's left out where the anisotropy is extreme, or puts it above the mobility for every choice of axes. The ballistic conductance is per area of the named plane. x lies along a, y in the plane of a and b, and z at right angles to both.", "tests": "Our tests, as shares of a Hall tensor's largest component (or of 0.5e-10 m³/C, if that is more), for assumed scattering: in the main method, finer meshes and sheets moved about 4,000 metals' tensors at 0 K by a median 0.3%, about one in 100 by over 10%, and the worst by 56%. Our own sum over the triangles stands in for the orbits where the usual sheets failed, where ρλ differs over tenfold between directions, or where the tensors at 0 and 295 K lie very far apart. In PBEsol, VASP with BoltzTraP2 repeated 131 cells of up to 8 atoms within a median 2.5% for equal paths and 5% for equal times, though a tenth were over about 20% off, and the worst 73%. The finer settings moved the mean transverse magnetoresistance at 100 T nm by a median 0.3% of itself and up to 20%, where it's over 0.001%. HSE06's k-mesh is twice as coarse as the others', and neither it nor the phonons' meshes were tested.", "lab_check": "Our Hall coefficients missed their lab check, which was fixed beforehand for equal paths. In 15 nonmagnetic compounds at room temperature, two of them silicides and none an aluminide, the main method's differed from the measured ones by a median 59%, with one sign wrong, and 5 of 14 elements' signs were wrong too. For equal times the compounds' differed by 57%, with no sign wrong. With the phonons' own scattering they differed by 39%, with no sign wrong, in the 14 that gave a value. Most of the measurements are of films or were read off figures, and three doubtful ones were left out. Other studies of three of our worst misses, which we looked for only afterwards, differ from those used by up to tenfold and lie nearer to ours, so these figures may overstate our errors up to twofold.", "doubts": ["Some of these results are doubtful; see the notes after them."], "with_the_phonons'_scattering": "Its phonons weren't calculated, so its stability is unchecked too.", "Hall_coefficient_at_295_K_for_assumed_scattering_1e-10_m3_C": {"r²SCAN": {"equal_mean_free_paths": {"field along a": -0.419, "field along c": -1.25, "mean": -0.695}, "equal_relaxation_times": {"field along a": 0.389, "field along c": -2.19, "mean": -0.472}}, "PBEsol": {"equal_mean_free_paths": {"field along a": 0.192, "field along c": -0.959, "mean": -0.192}, "equal_relaxation_times": {"field along a": 0.35, "field along c": -2.27, "mean": -0.522}}, "LAK": {"equal_mean_free_paths": {"field along a": 0.466, "field along c": -0.692, "mean": 0.08}, "equal_relaxation_times": {"field along a": 0.471, "field along c": -2.86, "mean": -0.639}}, "HSE06": {"equal_mean_free_paths": {"field along a": -0.166, "field along c": -0.667, "mean": -0.333}, "equal_relaxation_times": {"field along a": 0.492, "field along c": -1.53, "mean": -0.182}}, "r²SCAN with spin–orbit coupling": {"equal_mean_free_paths": {"field along a": -0.55, "field along c": -0.797, "mean": -0.632}, "equal_relaxation_times": {"field along a": 0.302, "field along c": -1.91, "mean": -0.435}}}, "its_mean_for_equal_paths": {"sign": "The methods disagree on its sign.", "range_across_methods_1e-10_m3_C": 0.775, "as_percent_of_their_mean_size": 200.0, "equal_times_give_the_opposite_sign_in": ["LAK"]}, "from_that_mean": {"r²SCAN": {"sign": "as of electrons", "Hall_density_1e22_per_cm3": 8.98, "Hall_density_per_atom": 1.73, "Hall_mobility_for_each_nm_of_path_cm2_V_s": 0.318}, "PBEsol": {"sign": "as of electrons", "Hall_density_1e22_per_cm3": 32.5, "Hall_density_per_atom": 6.27, "Hall_mobility_for_each_nm_of_path_cm2_V_s": 0.0889}, "HSE06": {"sign": "as of electrons", "Hall_density_1e22_per_cm3": 18.7, "Hall_density_per_atom": 3.61, "Hall_mobility_for_each_nm_of_path_cm2_V_s": 0.15}, "r²SCAN with spin–orbit coupling": {"sign": "as of electrons", "Hall_density_1e22_per_cm3": 9.87, "Hall_density_per_atom": 1.9, "Hall_mobility_for_each_nm_of_path_cm2_V_s": 0.286}}, "by_band_in_r²SCAN_for_equal_paths": {"about": "The bands near the Fermi level, upwards in energy, but for those with next to no part. Two that a screw axis sticks together on a face of the zone count as one.", "bands": [{"percent_of_the_conductivity": 46.3, "part_of_the_mean_Hall_coefficient_1e-10_m3_C": 5.8}, {"percent_of_the_conductivity": 45.3, "part_of_the_mean_Hall_coefficient_1e-10_m3_C": -4.66}, {"percent_of_the_conductivity": 8.4, "part_of_the_mean_Hall_coefficient_1e-10_m3_C": -1.84}]}, "magnetoresistance": {"about": "The rise of the resistivity in a field, in % and to no finer than 0.001, for equal paths. It depends only on the field times the path. A mean is over fields and currents along x, y and z. These values have no lab check.", "transverse_mean": {"r²SCAN": {"100 T nm": 2.2, "1000 T nm": 51.0}, "PBEsol": {"100 T nm": 2.2, "1000 T nm": 51.0}, "LAK": {"100 T nm": 2.0, "1000 T nm": 48.0}, "HSE06": {"100 T nm": 2.2, "1000 T nm": 51.0}, "r²SCAN with spin–orbit coupling": {"100 T nm": 2.0, "1000 T nm": 50.0}}, "longitudinal_mean": {"r²SCAN": {"100 T nm": 0.99, "1000 T nm": 15.0}, "PBEsol": {"100 T nm": 1.0, "1000 T nm": 15.0}, "LAK": {"100 T nm": 0.93, "1000 T nm": 15.0}, "HSE06": {"100 T nm": 1.0, "1000 T nm": 15.0}, "r²SCAN with spin–orbit coupling": {"100 T nm": 0.85, "1000 T nm": 14.0}}, "in_r²SCAN_at_100_T_nm": {"field along x": {"current along x": 1.0, "current along y": 1.9, "current along z": 1.4}, "field along y": {"current along x": 1.9, "current along y": 0.92, "current along z": 1.4}, "field along z": {"current along x": 3.2, "current along y": 3.2, "current along z": 1.0}}}, "Fermi_surface": {"r²SCAN": {"rho_lambda_1e-16_ohm_m2": {"along a": 19.1, "along c": 30.7, "mean": 21.9}, "mean_speed_1e5_m_s": 4.53, "ballistic_conductance_1e15_S_m2": {"(0001)": 0.25, "(10-10)": 0.363, "(11-20)": 0.364, "(10-11)": 0.316}}, "PBEsol": {"rho_lambda_1e-16_ohm_m2": {"along a": 19.0, "along c": 29.8, "mean": 21.6}, "mean_speed_1e5_m_s": 4.27, "ballistic_conductance_1e15_S_m2": {"(0001)": 0.258, "(10-10)": 0.367, "(11-20)": 0.368, "(10-11)": 0.321}}, "LAK": {"rho_lambda_1e-16_ohm_m2": {"along a": 19.3, "along c": 32.2, "mean": 22.3}, "mean_speed_1e5_m_s": 4.73, "ballistic_conductance_1e15_S_m2": {"(0001)": 0.241, "(10-10)": 0.358, "(11-20)": 0.358, "(10-11)": 0.307}}, "HSE06": {"rho_lambda_1e-16_ohm_m2": {"along a": 19.5, "along c": 31.3, "mean": 22.3}, "mean_speed_1e5_m_s": 5.21, "ballistic_conductance_1e15_S_m2": {"(0001)": 0.245, "(10-10)": 0.356, "(11-20)": 0.358, "(10-11)": 0.31}}, "r²SCAN with spin–orbit coupling": {"rho_lambda_1e-16_ohm_m2": {"along a": 19.4, "along c": 30.7, "mean": 22.1}, "mean_speed_1e5_m_s": 4.52, "ballistic_conductance_1e15_S_m2": {"(0001)": 0.249, "(10-10)": 0.357, "(11-20)": 0.358, "(10-11)": 0.313}}}, "at_0_K": {"Hall_coefficient_1e-10_m3_C": {"r²SCAN": {"equal_mean_free_paths": {"field along a": -0.942, "field along c": -2.46, "mean": -1.45}, "equal_relaxation_times": {"field along a": 0.156, "field along c": -3.79, "mean": -1.16}}}, "largest_change_of_a_component_with_finer_meshes_and_sheets_in_r²SCAN": {"equal_mean_free_paths": {"1e-10_m3_C": 0.037, "percent_of_the_largest_component": 1.5}, "equal_relaxation_times": {"1e-10_m3_C": 0.01, "percent_of_the_largest_component": 0.3}}}, "copper_calculated_likewise": {"Hall_coefficient_at_295_K_1e-10_m3_C": {"with_the_phonons'_scattering": {"r²SCAN": -0.399, "PBEsol": -0.389, "RPBE": -0.477}, "equal_mean_free_paths": {"r²SCAN": -0.357, "PBEsol": -0.358, "LAK": -0.35, "HSE06": -0.375}, "equal_relaxation_times": {"r²SCAN": -0.452, "PBEsol": -0.453, "LAK": -0.444, "HSE06": -0.472}}, "transverse_magnetoresistance_at_100_T_nm_percent": {"r²SCAN": 0.027, "PBEsol": 0.027, "LAK": 0.027, "HSE06": 0.028}}, "structure_in_r²SCAN": {"conventional_cell": {"lengths_A": [6.9373, 6.9373, 4.1622], "angles_deg": [90.0, 90.0, 120.0]}, "primitive_vectors_A": [[6.9373, 0.0, 0.0], [-3.4686, 6.0079, 0.0], [0.0, 0.0, 4.1622]], "fractional_sites": [["Y", 0.4033, 0.0, 0.0], ["Y", 0.0, 0.4033, 0.0], ["Y", 0.5967, 0.5967, 0.0], ["Ni", 0.0, 0.0, 0.0], ["Al", 0.7736, 0.0, 0.5], ["Al", 0.0, 0.7736, 0.5], ["Al", 0.2264, 0.2264, 0.5], ["Ge", 0.3333, 0.6667, 0.5], ["Ge", 0.6667, 0.3333, 0.5]]}, "notes_on_the_results": {"doubts": ["In HSE06 the program warned of a possible lower state, with a gap or unpaired spins, though true metals can get that warning too. None was searched for.", "For a field along at least one axis, the Hall coefficient's sign depends on the scattering.", "In r²SCAN its bands' parts of the mean Hall coefficient for equal paths nearly cancel, so unequal scattering could change even its sign."]}, "run_times": ["r²SCAN relaxation of the crystal, with a search for lower electronic states, in our DFT code (9 atoms): 79 s on 32 vCPUs (AMD EPYC).", "r²SCAN Fermi sheets at 295 K, with their orbits in a magnetic field, in our DFT code (9 atoms): 181 s on 16 vCPUs (Intel Xeon).", "r²SCAN Fermi sheets at 0 K, with their orbits in a magnetic field, in our DFT code, 2 runs (9 atoms): 69 to 81 s each on 16 vCPUs (Intel Xeon).", "PBEsol Fermi sheets at 295 K, with their orbits in a magnetic field, in our DFT code (9 atoms): 144 s on 16 vCPUs (Intel Xeon).", "LAK Fermi sheets at 295 K, with their orbits in a magnetic field, in our DFT code (9 atoms): 129 s on 16 vCPUs (Intel Xeon).", "HSE06 Fermi sheets at 295 K, with their orbits in a magnetic field, in our DFT code (9 atoms): 320 s on 16 vCPUs (Intel Xeon).", "r²SCAN with spin–orbit coupling Fermi sheets at 295 K, with their orbits in a magnetic field, in our DFT code (9 atoms): 157 s on 16 vCPUs (Intel Xeon)."]}